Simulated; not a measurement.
{"formula": "Na2Ti3O7", "space_group": "P2_1/m", "property": "the optical frequencies, with the atoms that move in each", "method": {"name": "lattice dynamics at Γ, starting from the crystal as relaxed in revPBE", "program": "our DFT code", "run_in": "revPBE", "as_run": ["Our DFT code calculated the vibrations at Γ by perturbation theory in revPBE, for the relaxed crystal."], "in_general": "The harmonic frequencies at the zone centre of the primitive cell are calculated in the ground state's own method and magnetic order, for a metal or an insulator. They leave out the longitudinal shift, anharmonicity and the rest of the zone, so they can't show that a crystal is stable. Against 15 or more crystals' measurements, r²SCAN's and HSE06's highest frequency was typically 2 or 3% off, more if soft. Our DFT code gives the force constants, or VASP the forces on displaced atoms, from which our own scripts take them. The scripts impose the crystal's symmetry and the acoustic sum rule, and find the modes."}, "notes": ["Our DFT code calculated the vibrations at Γ by perturbation theory in revPBE, for the relaxed crystal."], "values": {"lowest_optical_vibration_at_Γ_in_cm⁻¹": 60, "highest_vibration_at_Γ_without_the_longitudinal_shift_in_cm⁻¹": 856}, "structure": {"cell": {"a": 8.757, "b": 3.834, "c": 9.318, "beta": 101.7}, "sites": [["Na", "2e", 0.0029, 0.25, 0.1564], ["Na", "2e", 0.1805, 0.25, 0.5951], ["Ti", "2e", 0.5322, 0.25, 0.2783], ["Ti", "2e", 0.6465, 0.25, 0.9839], ["Ti", "2e", 0.7445, 0.25, 0.6719], ["O", "2e", 0.308, 0.25, 0.3193], ["O", "2e", 0.4155, 0.25, 0.0447], ["O", "2e", 0.5131, 0.25, 0.7524], ["O", "2e", 0.6513, 0.25, 0.4588], ["O", "2e", 0.7171, 0.25, 0.1848], ["O", "2e", 0.8209, 0.25, 0.9081], ["O", "2e", 0.9382, 0.25, 0.6542]], "relaxed_in": "revPBE", "starting_structure": "a measured one from the Crystallography Open Database"}, "notes_on_the_results": {"notes": ["Optical vibrations at Γ in cm⁻¹, each with the element that has the largest share of its kinetic energy: 60 (85% Na), 60 (86% Na), 91 (62% Ti), 94 (40% Na), 102 (81% Na), 109 (65% Na), 111 (67% Na), 112 (75% Na), 125 (70% Na), 140 (40% Na), 140 (51% O), 141 (56% Ti), 144 (69% Na), 155 (78% Ti), 158 (41% Na), 159 (51% Na), 173 (71% Ti), 174 (76% Ti), 180 (50% Na), 192 (53% Na), 194 (66% Na), 203 (68% O), 205 (49% Ti), 211 (81% O), 214 (90% O), 230 (41% Na), 235 (61% O), 243 (67% O), 245 (74% O), 255 (46% O), 257 (59% Ti), 261 (54% O), 262 (71% O), 262 (72% O), 271 (81% O), 272 (74% O), 272 (61% O), 283 (79% O), 284 (54% O), 300 (67% O), 301 (85% O), 303 (59% O), 329 (88% O), 346 (90% O), 351 (88% O), 366 (88% O), 374 (62% O), 375 (93% O), 402 (93% O), 409 (89% O), 430 (96% O), 444 (88% O), 452 (96% O), 453 (82% O), 464 (84% O), 508 (73% O), 516 (98% O), 522 (78% O), 532 (72% O), 560 (99% O), 587 (100% O), 628 (67% O), 645 (69% O), 686 (89% O), 703 (89% O), 773 (78% O), 791 (79% O), 844 (76% O), 856 (82% O). In a polar crystal these are the transverse frequencies.", "Each element's frequency in cm⁻¹, if one of its atoms moved in every primitive cell, all in step, with the other atoms held, as a root mean square over sites and directions: Na 153, Ti 326 and O 433. That leaves out the forces between an atom and its own copies, the nearest 3.8 Å away, so an atom that moved alone could be far faster. The root mean square of all the frequencies at Γ, with the three acoustic ones as zero, is 374 cm⁻¹."]}, "run_times": {"this_calculation": ["Our DFT code, revPBE DFPT Γ-point phonons with their ground state (24 atoms, 30 k-points): 2.9 min on 16 vCPUs (AMD EPYC)."]}}